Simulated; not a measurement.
{"formula": "SmCr2Si2", "space_group": "I4/mmm", "property": "electric field gradients and quadrupole couplings", "method": {"name": "r²SCAN", "program": "our DFT code", "known_error": "In our tests on 74 crystals, none a known magnet or with a U, 83 quadrupole couplings lay typically 10% from the measured ones, but small ones can be far off, and in four salts with nearly degenerate d orbitals Fe's Mössbauer splittings were mostly 1.6 to 3 times too large."}, "notes": ["The gradients are for atoms at rest. Vzz is the tensor's principal value of largest size. A coupling is the size of eQVzz/h, for the isotope's tabulated quadrupole moment Q (Stone, IAEA, INDC(NDS)-0833, 2021).", "The gradients are those of the magnetic state, whose order, uneven filling of the orbitals or slight distortion can give a site a gradient or an asymmetry that the structure's symmetry forbids. Where it makes a site's atoms differ, the largest is given. An NQR line leaves out the hyperfine field of that order, which would split it.", "In our tests on five metals of lanthanides with 4f in the core, each relaxed in both codes, our DFT code's and VASP's gradients at atoms other than the lanthanide and Pt differed by up to a quarter, and small ones and their asymmetries by more.", "Any hyperfine field from the 4f moments of Sm is left out.", "The remaining notes are on the crystal's structure and ground state.", "Sm is calculated as trivalent, with its 4f electrons held in the core, so their moment and levels are left out. Its PAW file is pslibrary's, regenerated with an added f projector that was set by agreement with VASP.", "r²SCAN can give a metal moments that are too large, or that the real one lacks, and can choose the wrong order.", "r²SCAN's large moments on Cr made several metals' volumes over 5% too large in our tests."], "caution": "Some of these results are doubtful; see the notes after them.", "structure": {"cell": {"a": 4.039, "c": 10.737}, "sites": [["Sm", "2a", 0, 0, 0], ["Cr", "4d", 0, 0.5, 0.25], ["Si", "4e", 0, 0, 0.3875]], "relaxed_in": "r²SCAN", "starting_structure": "a calculated one from the Materials Project"}, "values": {"sites": {"Sm": {"Vzz_1e21_V_per_m2": null}, "Cr": {"Vzz_1e21_V_per_m2": 1.57, "asymmetry": 0.0, "Vzz_axis": "along c", "isotope": "53Cr", "quadrupole_coupling_size_MHz": 5.68, "highest_NQR_line_MHz": 2.84}, "Si": {"Vzz_1e21_V_per_m2": 2.22, "asymmetry": 0.0}}}, "ground_state": {"method": "r²SCAN", "program": "our DFT code", "energy_above_hull_meV_per_atom": 0, "magnetic_order_without_4f_moments": "antiferromagnetic"}, "notes_on_the_results": {"notes": ["In 10²¹ V/m², Vzz comes out as −2.99 (asymmetry 0.00) at Sm. That isn't given as a value, since the 4f electrons are frozen as a round shell, which leaves out their own gradient.", "By Löwdin's projections, Cr's d orbitals hold 5.02 electrons, and dxy + dx²−y² − (dxz + dyz)/2 − dz² is +0.06, with z along the axis of Vzz. These counts move charge from anions to cations, so they compare only between sites with like neighbours, and to about 0.03 electron. A positive imbalance makes Vzz more positive, but uneven p orbitals, which aren't counted, often outweigh it.", "At Si, a coarser mesh of k-points may change the gradient by up to a quarter, or by 0.04 × 10²¹ V/m² where it is small."]}, "run_times": {"this_property": ["Our DFT code, r²SCAN single point with electric field gradients (5 atoms, 4,608 k-points, spin-polarised): 32 s on 16 vCPUs (AMD EPYC).", "Our DFT code, r²SCAN single point with electric field gradients (5 atoms, 2,048 k-points, spin-polarised): 56 s on 4 vCPUs (AMD EPYC).", "Our DFT code, r²SCAN single point (5 atoms, 972 k-points, spin-polarised): 39 s on 4 vCPUs (AMD EPYC).", "Together these used 15 vCPU-minutes."]}}